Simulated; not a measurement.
{"formula": "C14H14O2Se2", "space_group": "P-1", "property": "refractive index and optical absorption", "method": {"name": "r²SCAN+rVV10 by independent particles, moved to HSE06's gap, without excitons, local fields, phonons or spin–orbit coupling", "program": "dft", "known_error": "In our tests on three crystals of molecules or rare-gas atoms the refractive index was 6 to 9% too high, partly because their relaxed cells are denser than the measured ones."}, "notes": ["Local fields, which are strong in a molecule or a molecular ion, would lower the index most along its bonds, and can halve the birefringence, though they hardly changed a carbonate's.", "The onsets rest on HSE06's gap, which is too narrow in such crystals, and leave out excitons, which lower a real edge and so take back much of that error, or reverse it. In our two tests, that gap lay 0.3 and 0.4 eV above the measured edge of absorption.", "Coordinates of k are in the reciprocal axes of the conventional cell.", "The remaining notes are on the crystal's structure and ground state.", "In a crystal of molecules, the gap in r²SCAN+rVV10 was typically 35 to 45% narrower than by G₀W₀ in our tests."], "structure": {"cell": {"a": 8.106, "b": 8.801, "c": 9.624, "alpha": 73.21, "beta": 80.54, "gamma": 78.05}, "sites": [["C", "2i", 0.0953, 0.4366, 0.179], ["C", "2i", 0.1062, 0.591, 0.1827], ["C", "2i", 0.1824, 0.3754, 0.0645], ["C", "2i", 0.1846, 0.9479, 0.6181], ["C", "2i", 0.1954, 0.7855, 0.4416], ["C", "2i", 0.2049, 0.683, 0.0711], ["C", "2i", 0.2157, 0.0789, 0.6571], ["C", "2i", 0.2359, 0.9276, 0.4783], ["C", "2i", 0.2822, 0.4673, 0.9514], ["C", "2i", 0.2925, 0.6214, 0.9566], ["C", "2i", 0.2982, 0.1938, 0.5544], ["C", "2i", 0.3231, 0.0424, 0.3773], ["C", "2i", 0.3527, 0.175, 0.4146], ["C", "2i", 0.3745, 0.3982, 0.8295], ["H", "2i", 0.0192, 0.3632, 0.2651], ["H", "2i", 0.0385, 0.6378, 0.2726], ["H", "2i", 0.0809, 0.7491, 0.5104], ["H", "2i", 0.1164, 0.8609, 0.6979], ["H", "2i", 0.1698, 0.8185, 0.328], ["H", "2i", 0.1746, 0.0913, 0.7671], ["H", "2i", 0.216, 0.8033, 0.0728], ["H", "2i", 0.2832, 0.3543, 0.7843], ["H", "2i", 0.3228, 0.2977, 0.5814], ["H", "2i", 0.361, 0.6165, 0.5576], ["H", "2i", 0.3706, 0.6932, 0.8708], ["H", "2i", 0.4183, 0.2637, 0.3348], ["H", "2i", 0.4677, 0.2926, 0.8734], ["H", "2i", 0.4523, 0.5495, 0.3342], ["O", "2i", 0.3318, 0.6519, 0.4566], ["O", "2i", 0.4571, 0.5123, 0.7189], ["Se", "2i", 0.1647, 0.1599, 0.0667], ["Se", "2i", 0.4089, 0.0236, 0.1831]], "relaxed_in": "r²SCAN+rVV10", "starting_structure": "a measured one from the Crystallography Open Database"}, "values": {"refractive_index_at_long_wavelengths": 1.89, "electronic_permittivity": 3.58, "refractive_index_at_589_nm": 1.96, "refractive_index_at_589_nm_by_polarisation": {"at 4° from a": 1.84, "at 32° from c": 2.01, "at 17° from b": 2.01}, "birefringence_at_long_wavelengths": 0.161, "birefringence_at_589_nm": 0.172, "abbe_number": 18, "onset_of_direct_absorption_at_1_per_μm_eV": 3.66, "onset_above_band_gap_eV": 0.28, "onset_of_direct_absorption_at_10_per_μm_eV": 3.97, "direct_absorption_at_589_nm_per_μm": 0, "efficiency_of_an_ideal_solar_cell_0.5_μm_thick_by_direct_absorption_percent": 0.9}, "ground_state": {"method": "r²SCAN+rVV10", "program": "dft", "energy_above_hull_meV_per_atom": 186, "magnetic_order": "none"}, "notes_on_the_results": {"notes": ["Every transition is moved up by 0.82 eV, which makes the least direct gap 3.41 eV, as in HSE06. The band gap in HSE06 is 3.37 eV, and without phonons nothing is absorbed between the two.", "The transition across r²SCAN+rVV10's least direct gap, at the zone-boundary point k = (0.5, 0.5, 0), is forbidden or nearly so: its Kane energy 2|p|²/m is under 0.01 eV. The first transition at that point whose mean Kane energy is 1 eV or more lies 0.60 eV higher.", "Some polarisation reaches 1 per μm at 3.49 eV, and at 3.90 eV all of them do, a spread of 0.41 eV. The first polarisation lies at 34° from c and the last at 38° from c, 71° apart. In between, the strongest absorption falls back to 1.8 per μm, at 3.62 eV.", "Up to 10 eV, the mean ε₂, smoothed by 0.1 eV, has peaks of 2.4 at 4.2 eV, 5.5 at 6.0 eV and 2.5 at 8.2 eV.", "The remaining notes are on the crystal's structure and ground state.", "Its volume ends 5% smaller than in the measured structure from which it began. The calculation leaves out thermal and zero-point expansion."]}, "run_times": {"this_property": ["HSE06 single point with band energies (64 atoms, 18 k-points, bands at 7 k-points): 43 s on 32 vCPUs (Intel Xeon).", "r²SCAN+rVV10 single point with independent-particle optics (64 atoms, 36 k-points, 269 bands, k·p interpolation between the k-points): 87 s on 16 vCPUs (Intel Xeon).", "r²SCAN+rVV10 single point with independent-particle optics (64 atoms, 36 k-points, 1 k-point for the optics, 90 empty bands): 37 s on 16 vCPUs (Intel Xeon).", "Together these used 56 vCPU-minutes."]}}